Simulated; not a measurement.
{"formula": "NiPt9Zn2", "space_group": "P4/mmm", "property": "orbital make-up of the electronic states", "method": {"name": "r²SCAN, with Löwdin's projections of the states", "program": "our DFT code", "known_error": "In our tests on 61 crystals, our DFT code and VASP agreed within 0.05 eV on a centre and 1 point on a share nine times in ten, but another choice of orbitals often changes a share by 10 to 60% of itself, and typically moves a centre by 0.1 eV, or by 0.3 for an early metal's d and 0.7 for a metal's p."}, "notes": ["Our DFT code projects the states on free atoms' orbitals, made orthogonal by Löwdin's method, and our own script averages over energy, so counts and shares are approximate.", "A shell's centre is the mean energy of the middle 80% of its filled states, over all its element's atoms, and its marks are the means around their 10% and 90% points. Its count includes its share of the bonds, so a formally empty shell has one too.", "In our tests against measurement (in arXiv:1505.05245 and arXiv:2007.11150), r²SCAN put the d states of Zn and Cd 1.6 to 3.2 eV too high.", "Energies are from the Fermi level, and states are counted down to −12 eV, or −17 for Zn 3d. A shell may have gaps between its marks, so its centre is a mean and needn't be a level. Weight in a distant band can pull a mark far out, and the centre too.", "Densities of states are of both spins, and are converged to about 5%, except beside narrow peaks and in dips. Those at the Fermi level are averaged over about 0.1 eV, so beside a steep edge they take in its tail.", "The rest of the states lies in shells that aren't named, such as most elements' outer s, or in no orbital, as between the atoms. Most metals' empty p shells aren't projected on, so their neighbours' counts and shares take in part of that weight.", "These states are calculated without spin–orbit coupling, which would split Pt 5d.", "The remaining notes are on the crystal's structure and ground state.", "r²SCAN can give a metal moments that are too large, or that the real one lacks, and can choose the wrong order."], "values": {"filled_shells": {"Ni 3d": {"electrons_per_atom": 8.7, "centre_eV": -1.99, "lower_mark_eV": -4.2, "upper_mark_eV": -0.5}, "Pt 5d": {"electrons_per_atom": 9.0, "centre_eV": -3.48, "lower_mark_eV": -6.1, "upper_mark_eV": -1.0}, "Zn 3d": {"electrons_per_atom": 10.0, "centre_eV": -7.23, "lower_mark_eV": -7.6, "upper_mark_eV": -5.9}}, "states_at_the_fermi_level_per_eV_per_atom": 0.87, "mean_states_per_eV_per_atom_in_ranges_from_the_fermi_level": {"−1.5 to 0 eV": 1.08, "−0.3 to 0 eV": 0.76, "0 to 0.3 eV": 0.98, "0 to 1.5 eV": 0.46}, "shares_at_the_fermi_level_percent": {"Pt 5d": 73, "Ni 3d": 16, "the rest": 10}, "states_at_the_fermi_level_per_eV_per_atom_of_its_element": {"Ni 3d": 1.72, "Pt 5d": 0.86, "Zn 3d": 0.009}}, "structure": {"cell": {"a": 3.887, "c": 11.604}, "sites": [["Ni", "1a", 0, 0, 0], ["Pt", "1c", 0.5, 0.5, 0], ["Pt", "2e", 0, 0.5, 0.5], ["Pt", "2h", 0.5, 0.5, 0.332], ["Pt", "4i", 0, 0.5, 0.1637], ["Zn", "2g", 0, 0, 0.3326]], "relaxed_in": "r²SCAN", "starting_structure": "a calculated one from the Alexandria database"}, "ground_state": {"method": "r²SCAN", "program": "our DFT code", "energy_above_hull_meV_per_atom": 2, "magnetic_order": "antiferromagnetic"}, "notes_on_the_results": {"notes": ["Within 1.5 eV of the Fermi level the density of states, per eV and atom and averaged over about 0.1 eV, is highest (1.59) at the lower end of that range. Within 1.5 eV of the Fermi level it is lowest (0.11) at the upper end of that range."]}, "run_times": {"this_property": ["Our DFT code, r²SCAN single point with density of states (24 atoms, 7×7×7 k-mesh, 12×12×12 k-mesh for the density of states, spin-polarised): 3.7 min on 16 vCPUs (AMD EPYC)."]}}